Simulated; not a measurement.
{"material": "Ni(111) on Si₃N₄(0001) (α-silicon nitride structure)", "family": "metal films on covalent crystals", "design": {"metal": "Ni(111)", "substrate": "alpha-Si3N4(0001)"}, "interface": "Ni(111) on Si₃N₄(0001) (α-silicon nitride structure)", "metal_structure": "fcc", "model": "A clean film on a clean face, at 0 K. It is strained to a common cell with at least six of its atoms to a layer, and never to a smaller one or a multiple of that, even where the two lattices match, so it usually meets the face at many different sites. The work of adhesion is the work to part them, or twice the metal's surface energy if that is less. The contact angle follows from it by the Young–Dupré equation.", "method": "r²SCAN+rVV10 with PAW at 450 eV, in the DFT code. The learned potential PET-MAD searched for the face's reconstruction and the film's placing, and DFT relaxed the lowest that it found, with the ceramic's lower half held and the film's outer layers rigid. There is no dipole correction. Each material's crystal and surface energy, and an insulator's band edges, were calculated once beforehand, and aren't among this design's timed runs.", "check_against_measurements": {"summary": "This method failed its check. The work of adhesion was compared with published wetting, mostly read at second hand. Nearly all is of liquid drops, whose works were divided by 0.78, the median ratio of the liquids' measured tensions to the calculated surface energies. On 27 pairs, changes were 0.65 J/m² off, where 0.45 was allowed and predicting none gives 0.61, and the values were 0.7 J/m² too high on average, perhaps because the measured faces were oxidised. Changes of metal on one crystal were 0.44 off, against 0.70, and changes of crystal 0.92, against 0.36. The angle was not scored, and the height and the barrier are unchecked. Only six of the listed crystals were compared, and no film of Sb, Bi or a compound.", "properties": {}}, "known_limit": "The work to part is the strained film's, while the metal's surface energy is the unstrained one. The contact angle, the cap on the work of adhesion and any interface energy therefore mix the two, and may be biased where the strain changes the film's area by over 5%, as it does in this cell. The size of that bias wasn't calculated.", "warnings": ["The pair was screened for reactions by a potential with no spin, which can miss this metal's."], "work_of_adhesion_J_per_m2": 2.6, "work_to_part_J_per_m2": 2.6, "work_to_part_before_sides_relax_J_per_m2": 4.0, "work_to_part_by_PET_MAD_J_per_m2": 2.39, "contact_angle_degrees": 87, "metal_surface_energy_J_per_m2": 2.47, "ceramic_surface_energy_mean_of_both_faces_J_per_m2": 2.71, "first_layer_above_highest_ceramic_atom_angstrom": 1.49, "first_layer_to_nearest_ceramic_atom": {"Ni–N": {"least_angstrom": 2.07, "mean_angstrom": 2.08}, "Ni–Si": {"least_angstrom": 2.25, "mean_angstrom": 2.52}}, "in_the_top_angstrom_of_a_cell_of_the_bare_face": "4 N and 3 Si", "area_angstrom2": 51.9, "film_principal_strains": [0.0529, 0.0529], "angle_as_laid_between_film_shortest_in_plane_bond_and_face_shortest_repeat_degrees": 0.0, "k_mesh": [4, 4, 1], "electron_barrier_with_HSE06_edges_eV": 3.82, "ceramic_HSE06_gap_on_its_mesh_eV": 6.14, "barrier_range_over_the_middle_atoms_eV": 0.39, "barrier_definition": "The bulk's HSE06 conduction edge, lined up on the electrostatic potential at the slab's middle atoms, less the slab's r²SCAN+rVV10 Fermi level. The range is the span of those atoms' line-ups. That span is between single sites of a thin, relaxed slab, and isn't the mean's error. In 173 test designs the innermost atoms alone moved the mean by at most about 0.25 eV.", "bulk_HSE06_and_r2SCAN_edges_seconds_on_16_CPUs": 224, "crystals": ["Si₃N₄ is indexed in P31c, with a = 7.742 Å, c = 5.614 Å, as DFT relaxed it. It started from the Materials Project's entry mp-2245, which PET-MAD relaxed first."], "structure_relaxed_by_PET_MAD": {"cell_angstrom": [[-3.871, 6.705, 0.0], [-7.742, 0.0, 0.0], [0.0, 0.0, 28.61]], "elements": ["N", "N", "N", "Si", "Si", "Si", "N", "N", "Si", "Si", "Si", "N", "N", "N", "N", "N", "N", "Si", "Si", "Si", "N", "N", "Si", "Si", "Si", "N", "N", "N", "N", "N", "N", "Si", "Si", "Si", "N", "N", "Si", "Si", "Si", "N", "N", "N", "N", "N", "N", "Si", "Si", "Si", "N", "N", "Si", "Si", "Si", "N", "N", "N", "Ni", "Ni", "Ni", "Ni", "Ni", "Ni", "Ni", "Ni", "Ni", "Ni", "Ni", "Ni", "Ni", "Ni", "Ni", "Ni", "Ni", "Ni", "Ni", "Ni", "Ni", "Ni", "Ni", "Ni", "Ni", "Ni", "Ni", "Ni", "Ni", "Ni", "Ni", "Ni", "Ni", "Ni", "Ni", "Ni"], "positions_angstrom": [[-5.569, 2.568, 6.002], [-2.764, 0.285, 5.84], [-2.72, 3.748, 5.825], [-1.308, 0.948, 6.092], [-4.232, 3.606, 6.315], [-6.131, 0.968, 6.135], [-7.563, 0.58, 5.5], [-7.802, 4.51, 6.773], [-9.345, 3.77, 7.065], [-7.491, 6.225, 7.026], [-6.5, 3.534, 7.199], [-5.12, 4.563, 7.389], [-8.894, 2.123, 7.353], [-5.298, 0.027, 7.271], [-6.613, 2.628, 8.675], [-9.908, 4.387, 8.635], [-6.737, 6.373, 8.647], [-8.056, 1.694, 8.775], [-9.969, 6.11, 8.722], [-5.188, 5.599, 8.76], [-11.6, 6.704, 8.706], [-3.873, 2.236, 9.574], [-3.649, 0.549, 9.915], [-2.522, 3.27, 9.915], [-5.442, 2.886, 9.915], [-1.242, 2.114, 10.137], [-5.29, 0.019, 10.137], [-5.081, 4.572, 10.137], [-6.047, 2.311, 11.442], [-2.851, 0.318, 11.445], [-2.716, 4.081, 11.442], [-1.322, 1.124, 11.573], [-4.183, 5.0, 11.569], [-6.114, 0.581, 11.566], [-0.003, 0.0, 11.581], [-7.74, 4.471, 12.383], [-9.308, 3.818, 12.71], [-7.527, 6.157, 12.708], [-6.39, 3.44, 12.708], [-5.097, 4.58, 12.966], [-8.966, 2.127, 12.968], [-9.163, 6.705, 12.963], [-6.606, 2.586, 14.211], [-9.942, 4.432, 14.211], [-6.678, 6.396, 14.21], [-8.07, 1.703, 14.406], [-9.976, 6.141, 14.404], [-5.182, 5.569, 14.403], [-3.873, 6.706, 14.485], [-3.87, 2.237, 14.887], [-3.59, 0.603, 15.446], [-2.596, 3.297, 15.45], [-5.424, 2.809, 15.449], [-1.227, 2.226, 15.816], [-5.204, -0.044, 15.814], [-5.184, 4.531, 15.815], [-6.444, 3.774, 17.293], [-3.819, 3.918, 17.215], [-9.004, 3.694, 17.295], [-5.355, 1.444, 17.218], [-2.451, 1.354, 17.219], [-7.76, 1.548, 17.272], [-7.793, 5.948, 17.291], [-5.207, 5.922, 17.27], [-10.272, 5.951, 17.273], [-7.748, 4.473, 19.222], [-5.153, 4.466, 19.242], [-10.313, 4.468, 19.197], [-6.46, 2.254, 19.197], [-3.877, 2.238, 19.121], [-9.051, 2.229, 19.243], [-9.037, 6.722, 19.243], [-6.47, 6.697, 19.197], [-11.62, 6.707, 19.166], [-9.038, 5.218, 21.108], [-6.457, 5.218, 21.108], [-3.876, 5.218, 21.108], [-7.748, 2.983, 21.108], [-5.167, 2.983, 21.108], [-2.586, 2.983, 21.108], [-6.457, 0.748, 21.108], [-3.876, 0.748, 21.108], [-1.296, 0.748, 21.108], [-6.457, 3.728, 23.11], [-3.876, 3.728, 23.11], [-9.038, 3.728, 23.11], [-5.167, 1.493, 23.11], [-2.586, 1.493, 23.11], [-7.748, 1.493, 23.11], [-7.748, 5.963, 23.11], [-5.167, 5.963, 23.11], [-10.328, 5.963, 23.11]]}, "structure_relaxed_by_DFT": {"cell_angstrom": [[-3.871, 6.705, 0.0], [-7.742, 0.0, 0.0], [0.0, 0.0, 28.61]], "elements": ["N", "N", "N", "Si", "Si", "Si", "N", "N", "Si", "Si", "Si", "N", "N", "N", "N", "N", "N", "Si", "Si", "Si", "N", "N", "Si", "Si", "Si", "N", "N", "N", "N", "N", "N", "Si", "Si", "Si", "N", "N", "Si", "Si", "Si", "N", "N", "N", "N", "N", "N", "Si", "Si", "Si", "N", "N", "Si", "Si", "Si", "N", "N", "N", "Ni", "Ni", "Ni", "Ni", "Ni", "Ni", "Ni", "Ni", "Ni", "Ni", "Ni", "Ni", "Ni", "Ni", "Ni", "Ni", "Ni", "Ni", "Ni", "Ni", "Ni", "Ni", "Ni", "Ni", "Ni", "Ni", "Ni", "Ni", "Ni", "Ni", "Ni", "Ni", "Ni", "Ni", "Ni", "Ni"], "positions_angstrom": [[-5.569, 2.568, 6.002], [-2.764, 0.285, 5.84], [-2.72, 3.748, 5.825], [-1.308, 0.948, 6.092], [-4.232, 3.606, 6.315], [-6.131, 0.968, 6.135], [-7.563, 0.58, 5.5], [-7.802, 4.51, 6.773], [-9.345, 3.77, 7.065], [-7.491, 6.225, 7.026], [-6.5, 3.534, 7.199], [-5.12, 4.563, 7.389], [-8.894, 2.123, 7.353], [-5.298, 0.027, 7.271], [-6.613, 2.628, 8.675], [-9.908, 4.387, 8.635], [-6.737, 6.373, 8.647], [-8.056, 1.694, 8.775], [-9.969, 6.11, 8.722], [-5.188, 5.599, 8.76], [-11.6, 6.704, 8.706], [-3.873, 2.236, 9.574], [-3.649, 0.549, 9.915], [-2.522, 3.27, 9.915], [-5.442, 2.886, 9.915], [-1.242, 2.114, 10.137], [-5.29, 0.019, 10.137], [-5.081, 4.572, 10.137], [-6.053, 2.311, 11.437], [-2.848, 0.314, 11.439], [-2.715, 4.086, 11.437], [-1.322, 1.127, 11.571], [-4.186, 5.0, 11.567], [-6.112, 0.581, 11.564], [-0.004, 0.001, 11.576], [-7.742, 4.472, 12.39], [-9.313, 3.824, 12.711], [-7.52, 6.157, 12.711], [-6.395, 3.436, 12.711], [-5.101, 4.579, 12.957], [-8.969, 2.132, 12.958], [-9.158, 6.705, 12.953], [-6.611, 2.578, 14.208], [-9.948, 4.441, 14.208], [-6.668, 6.398, 14.208], [-8.084, 1.708, 14.403], [-9.967, 6.154, 14.4], [-5.176, 5.559, 14.401], [-3.872, 6.708, 14.478], [-3.87, 2.239, 14.807], [-3.594, 0.619, 15.433], [-2.606, 3.289, 15.433], [-5.411, 2.808, 15.433], [-1.234, 2.236, 15.8], [-5.195, -0.04, 15.797], [-5.185, 4.524, 15.799], [-6.431, 3.8, 17.312], [-3.817, 3.883, 17.236], [-8.982, 3.677, 17.312], [-5.317, 1.465, 17.237], [-2.477, 1.377, 17.237], [-7.763, 1.529, 17.321], [-7.81, 5.95, 17.314], [-5.179, 5.93, 17.32], [-10.281, 5.968, 17.32], [-7.742, 4.475, 19.254], [-5.149, 4.473, 19.287], [-10.306, 4.456, 19.226], [-6.445, 2.263, 19.226], [-3.871, 2.24, 19.191], [-9.042, 2.228, 19.288], [-9.04, 6.722, 19.288], [-6.476, 6.704, 19.226], [-11.613, 6.709, 19.221], [-9.035, 5.22, 21.174], [-6.455, 5.22, 21.174], [-3.874, 5.22, 21.174], [-7.745, 2.984, 21.174], [-5.164, 2.984, 21.174], [-2.584, 2.984, 21.174], [-6.455, 0.75, 21.174], [-3.874, 0.75, 21.174], [-1.293, 0.75, 21.174], [-6.455, 3.73, 23.176], [-3.874, 3.73, 23.176], [-9.035, 3.73, 23.176], [-5.164, 1.494, 23.176], [-2.584, 1.494, 23.176], [-7.745, 1.494, 23.176], [-7.745, 5.964, 23.176], [-5.164, 5.964, 23.176], [-10.326, 5.964, 23.176]]}, "notes_on_the_results": {"warnings": ["The ceramic's highest atom, from which the height is taken, is one N that stands 0.23 Å higher than the top of the bare face. It needn't have risen alone.", "Relaxed from where they part, the two sides would give 3.06 J/m². The work to part is less, since a side lies lower when it's relaxed as it was first made."]}, "run_times": ["search of a film's placings with PET-MAD (92 atoms): 81 s on 16 vCPUs (AMD EPYC).", "r²SCAN+rVV10 relaxation of a slab, 5 runs (36 to 92 atoms): 43 to 298 s each on 16 vCPUs (AMD EPYC).", "r²SCAN+rVV10 levels of a slab (92 atoms): 140 s on 16 vCPUs (AMD EPYC)."]}